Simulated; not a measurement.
{"formula": "Na2UGeTe4", "space_group": "P2/m", "property": "band gap", "method": {"name": "HSE06, without phonons or spin–orbit coupling", "program": "dft", "known_error": "We have no test on such magnets, and in our tests on four magnetic dioxides of actinides HSE06 missed the measured gap by 0.3 eV on average."}, "notes": ["Spin–orbit coupling, which is left out, splits the 5f bands of uranium, and may change this gap markedly.", "HSE06 with spin–orbit coupling isn't set up here for magnets.", "Coordinates of k are in the reciprocal axes of the conventional cell.", "The remaining notes are on the crystal's structure and ground state.", "A partly filled 5f shell has several states in r²SCAN, and a calculation can end in one that is up to 0.1 eV per atom above the lowest, with another gap and another ranking of the magnetic orders.", "The ground state's moments on uranium are the spins alone, without the orbital moments that spin–orbit coupling brings. The real moments on uranium, and their order, may be quite different, or they may vanish.", "Spin–orbit coupling, which is left out, splits the 5f bands of uranium, and may change the band gap markedly.", "r²SCAN+rVV10 can choose the wrong magnetic order, or give one to a crystal that really has none."], "structure": {"cell": {"a": 7.631, "b": 4.417, "c": 7.684, "beta": 108.86}, "sites": [["Na", "1a", 0, 0, 0], ["Na", "1e", 0.5, 0.5, 0], ["U", "1f", 0, 0.5, 0.5], ["Ge", "1g", 0.5, 0, 0.5], ["Te", "2m", 0.2499, 0, 0.7328], ["Te", "2n", 0.2586, 0.5, 0.275]], "relaxed_in": "r²SCAN+rVV10", "starting_structure": "a calculated one from the Alexandria database"}, "values": {"band_gap_eV": 1.18, "gap_type": "direct", "valence_top_at": "zone-boundary point k = (0, 0.5, 0)", "conduction_bottom_at": "zone-boundary point k = (0, 0.5, 0)", "least_direct_gap_eV": 1.18, "band_gap_with_spin_orbit_eV": null}, "ground_state": {"method": "r²SCAN+rVV10", "program": "dft", "energy_above_hull_meV_per_atom": 37, "band_gap_eV": 0.37, "magnetic_order": "ferromagnetic"}, "notes_on_the_results": {"notes": ["Both edges belong to the majority spin."]}, "run_times": {"this_property": ["HSE06 single point with band energies, 2 runs (8 atoms, 45 k-points, bands at 8 k-points, spin-polarised): 3.9 to 18 min each on 16 vCPUs (AMD EPYC).", "PBEsol+U single point, 2 runs (8 atoms, 12 k-points, spin-polarised): 10 to 12 s each on 4 vCPUs.", "PBEsol+U search for the lowest filling of the orbitals (8 atoms, 12 k-points, spin-polarised, light settings): 45 s on 4 vCPUs (AMD EPYC).", "Together these used 5.9 vCPU-hours."]}}